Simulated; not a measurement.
{"formula": "KSrLaBr6", "space_group": "P-31c", "property": "orbital make-up of the electronic states", "method": {"name": "r²SCAN+rVV10, with Löwdin's projections of the states", "program": "our DFT code", "known_error": "In our tests on 61 crystals, our DFT code and VASP agreed within 0.05 eV on a centre and 1 point on a share nine times in ten, but another choice of orbitals often changes a share by 10 to 60% of itself, and typically moves a centre by 0.1 eV, or by 0.3 for an early metal's d and 0.7 for a metal's p."}, "notes": ["Our DFT code projects the states on free atoms' orbitals, made orthogonal by Löwdin's method, and our own script averages over energy, so counts and shares are approximate.", "A shell's centre is the mean energy of the middle 80% of its filled states, over all its element's atoms, and its marks are the means around their 10% and 90% points. Its count includes its share of the bonds, so a formally empty shell has one too.", "Energies are from the valence-band top, and states are counted down to −12 eV, or −17 for K 3p, La 5d and Br 4p. A shell may have gaps between its marks, so its centre is a mean and needn't be a level. Weight in a distant band can pull a mark far out, and the centre too.", "The shares of the highest filled and the lowest empty state are means over any states that are degenerate with them. Those within 0.3 eV can differ, since a flatter band nearby can outweigh that state.", "The rest of the states lies in shells that aren't named, such as most elements' outer s, or in no orbital, as between the atoms. Most metals' empty p shells aren't projected on, so their neighbours' counts and shares take in part of that weight.", "The empty d shell of Sr is projected on for the shares, and not for the counts.", "The d shells of Sr and La are wide enough to take in part of the neighbours' states, so their weight in the filled states can be too high.", "The f shell of La is empty in the free atom, so its count is mixed in from other states, and its weight in the filled states depends much on the projection.", "r²SCAN puts the empty f levels of La too low, so their share of the lowest empty states can be too high.", "These states are calculated without spin–orbit coupling, which would split Br 4p.", "The remaining notes are on the crystal's structure and ground state.", "The gap of a halide in r²SCAN+rVV10 is typically 25 to 35% too narrow, by our tests."], "structure": {"cell": {"a": 7.766, "c": 13.324}, "sites": [["K", "2b", 0, 0, 0], ["Sr", "2c", "1/3", "2/3", 0.25], ["La", "2d", "2/3", "1/3", 0.25], ["Br", "12i", 0.009, 0.3644, 0.626]], "relaxed_in": "r²SCAN+rVV10", "starting_structure": "a calculated one from the Alexandria database"}, "values": {"filled_shells": {"K 3p": {"electrons_per_atom": 6.0, "centre_eV": -11.58, "lower_mark_eV": -11.7, "upper_mark_eV": -11.6}, "La 5d": {"electrons_per_atom": 1.6, "centre_eV": null, "lower_mark_eV": null, "upper_mark_eV": -0.8}, "La 4f": {"electrons_per_atom": 0.2, "centre_eV": -0.59, "lower_mark_eV": -1.1, "upper_mark_eV": -0.2}, "Br 4p": {"electrons_per_atom": 5.6, "centre_eV": -0.92, "lower_mark_eV": -1.7, "upper_mark_eV": -0.2}}, "shares_within_0.3_eV_of_the_valence_band_top_percent": {"Br 4p": 97, "Sr 4d": 1, "La 5d": 1, "La 4f": 1, "the rest": 1}, "shares_within_0.3_eV_of_the_conduction_band_bottom_percent": {"La 4f": 97, "Br 4p": 1, "Sr 4d": 1, "the rest": 1}, "shares_of_the_highest_filled_state_percent": {"Br 4p": 97, "La 4f": 2, "the rest": 1}, "shares_of_the_lowest_empty_state_percent": {"La 4f": 98, "Sr 4d": 1, "the rest": 1}}, "ground_state": {"method": "r²SCAN+rVV10", "program": "our DFT code", "energy_above_hull_meV_per_atom": 74, "magnetic_order": "none"}, "notes_on_the_results": {"notes": ["Part of La 5d lies far down, among the s bands, which pull its lower mark down to −12.7 eV, and can pull its centre too, which comes out at −2.50 eV, so neither is given as a value.", "The highest energy at which K 3p holds most of the states is −11.55 eV, and the next band begins 9.55 eV above that."]}, "run_times": {"this_property": ["Our DFT code, r²SCAN+rVV10 single point with density of states, 2 runs (18 atoms, 48 k-points, 405-point k-mesh for the density of states): 38 to 65 s each on 16 vCPUs (Intel Xeon).", "Of these, the runs added for the analysis of the shells (methods run: r²SCAN+rVV10) used 10 vCPU-minutes.", "Of these, the runs added for the analysis of the band edges (methods run: r²SCAN+rVV10) used 17 vCPU-minutes.", "A calculation may also rest on runs that weren't added for it."]}}